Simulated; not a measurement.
{"formula": "V12CrGe3", "space_group": "Pmmm", "property": "orbital make-up of the electronic states", "method": {"name": "r²SCAN, with Löwdin's projections of the states", "program": "our DFT code", "known_error": "In our tests on 61 crystals, our DFT code and VASP agreed within 0.05 eV on a centre and 1 point on a share nine times in ten, but another choice of orbitals often changes a share by 10 to 60% of itself, and typically moves a centre by 0.1 eV, or by 0.3 for an early metal's d and 0.7 for a metal's p."}, "notes": ["Our DFT code projects the states on free atoms' orbitals, made orthogonal by Löwdin's method, and our own script averages over energy, so counts and shares are approximate.", "A shell's centre is the mean energy of the middle 80% of its filled states, over all its element's atoms, and its marks are the means around their 10% and 90% points. Its count includes its share of the bonds, so a formally empty shell has one too.", "Energies are from the Fermi level, and states are counted down to −17 eV. A shell may have gaps between its marks, so its centre is a mean and needn't be a level. Weight in a distant band can pull a mark far out, and the centre too.", "Densities of states are of both spins, and are converged to about 5%, except beside narrow peaks and in dips. Those at the Fermi level are averaged over about 0.1 eV, so beside a steep edge they take in its tail.", "The rest of the states lies in shells that aren't named, such as most elements' outer s, or in no orbital, as between the atoms. Most metals' empty p shells aren't projected on, so their neighbours' counts and shares take in part of that weight.", "The remaining notes are on the crystal's structure and ground state.", "r²SCAN puts the magnetic metals Cr, Fe and Co too low in energy beside many of their compounds, so one that has been made can seem unstable, most of all where that element is among its competing phases.", "r²SCAN can give a metal moments that are too large, or that the real one lacks, and can choose the wrong order."], "structure": {"cell": {"a": 4.715, "b": 4.738, "c": 9.443}, "sites": [["V", "2i", 0.2563, 0, 0], ["V", "2j", 0.2505, 0, 0.5], ["V", "2r", 0, 0.5, 0.1193], ["V", "2r", 0, 0.5, 0.372], ["V", "4v", 0.5, 0.2572, 0.246], ["Cr", "1f", 0.5, 0.5, 0], ["Ge", "1h", 0.5, 0.5, 0.5], ["Ge", "2q", 0, 0, 0.2504]], "relaxed_in": "r²SCAN", "starting_structure": "a calculated one from the Alexandria database"}, "values": {"filled_shells": {"V 3d": {"electrons_per_atom": 4.0, "centre_eV": -1.57, "lower_mark_eV": -3.6, "upper_mark_eV": -0.3}, "Cr 3d": {"electrons_per_atom": 5.2, "centre_eV": -1.82, "lower_mark_eV": -3.1, "upper_mark_eV": -0.6}, "Ge 4s": {"electrons_per_atom": 1.3, "centre_eV": -9.7, "lower_mark_eV": -10.4, "upper_mark_eV": -6.9}, "Ge 4p": {"electrons_per_atom": 3.3, "centre_eV": -3.7, "lower_mark_eV": -5.3, "upper_mark_eV": -1.6}}, "states_at_the_fermi_level_per_eV_per_atom": 0.87, "mean_states_per_eV_per_atom_in_ranges_from_the_fermi_level": {"−1.5 to 0 eV": 1.24, "−0.3 to 0 eV": 1.1, "0 to 0.3 eV": 0.73, "0 to 1.5 eV": 0.75}, "shares_at_the_fermi_level_percent": {"V 3d": 86, "Cr 3d": 3, "Ge 4p": 2, "the rest": 8}, "states_at_the_fermi_level_per_eV_per_atom_of_its_element": {"V 3d": 1.0, "Cr 3d": 0.42, "Ge 4s": 0.015, "Ge 4p": 0.1}}, "ground_state": {"method": "r²SCAN", "program": "our DFT code", "energy_above_hull_meV_per_atom": 5, "magnetic_order": "ferrimagnetic"}, "notes_on_the_results": {"notes": ["Within 1.5 eV of the Fermi level the density of states, per eV and atom and averaged over about 0.1 eV, is highest (1.34) at −1.45 eV. It stays above half of that from −2.73 to +0.53 eV, which reaches beyond those 1.5 eV. Within 1.5 eV of the Fermi level it is lowest (0.60) at +0.65 eV."]}, "run_times": {"this_property": ["Our DFT code, r²SCAN single point with density of states (16 atoms, 256 k-points, 1,372-point k-mesh for the density of states, spin-polarised): 2.2 min on 16 vCPUs (AMD EPYC)."]}}